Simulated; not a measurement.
{"formula": "LiEuBS3", "space_group": "Pnma", "property": "relaxed structure and formation energy", "method": {"name": "r²SCAN", "program": "dft", "known_error": "On compounds other than oxides and halides in our tests, it missed measured formation enthalpies by 0.06 eV per atom and volumes by 1.6% on average. Its competing phases and elements may have used any of our builds. Put on one zero, their energies agreed within 0.13 meV per atom in nine of ten, but about one magnetic run in fifty ended in another state."}, "notes": ["A learned potential took the relaxation's first steps, and DFT finished it. No distortion of lower symmetry was looked for, except any that an order of spins or orbitals brings, so the crystal may be unstable against one.", "The hull is built from a list of measured and predicted phases of these elements, in the same method. Most of those were relaxed by a learned potential and then loosely by DFT, which in a few left the potential's cell as it was.", "A label such as S1 counts that element's sites, in the structure's order.", "r²SCAN can make the volume of a compound of divalent Eu 5% too small.", "r²SCAN can choose the wrong magnetic order, or give one to a crystal that really has none."], "caution": "Some of these results are doubtful; see the notes after them.", "structure": {"cell": {"a": 7.407, "b": 9.043, "c": 6.922}, "sites": [["Li", "4a", 0, 0, 0], ["Eu", "4c", 0.1427, 0.25, 0.4685], ["B", "4c", 0.2168, 0.25, 0.0398], ["S", "4c", 0.0231, 0.25, 0.8745], ["S", "8d", 0.1912, 0.5778, 0.6364]], "relaxed_in": "r²SCAN", "before_relaxation": {"source": "a guess, made by putting other elements into another crystal's structure, and relaxing or resizing it with learned potentials", "space_group": "Pnma", "cell": {"a": 7.433, "b": 9.063, "c": 6.974}, "sites": [["Li", "4a", 0, 0, 0], ["Eu", "4c", 0.1395, 0.25, 0.4689], ["B", "4c", 0.2145, 0.25, 0.0408], ["S", "4c", 0.0221, 0.25, 0.8759], ["S", "8d", 0.1938, 0.5783, 0.6365]]}}, "values": {"formation_energy_eV_per_atom": -1.435, "energy_above_hull_meV_per_atom": 13, "cohesive_energy_eV_per_atom": 4.57, "band_gap_eV": 0.49, "gap_is_direct": true, "least_direct_gap_eV": 0.49, "density_g_per_cm3": 3.81, "volume_Å3_per_atom": 19.32, "magnetic_order": "ferromagnetic", "kind_of_order_is_decided_in_this_method": true, "net_moment_μB_per_formula_unit": 7.0, "dimensions_of_bonding": 3, "is_polar": false, "nearest_neighbours_Å": {"B–S": 1.83, "Li–S": 2.43, "Eu–S": 2.95}, "neighbours": {"Li": "6 S (2 at 2.43, 2 at 2.57 and 2 at 2.97 Å) [LiS₆ octahedron, uneven bonds, angles 79 to 101°]", "Eu": "8 S at 2.95 to 3.20 Å and 2 B at 3.02 and 3.16 Å", "B": "3 S (2 at 1.83 and 1 at 1.84 Å) and 2 Eu at 3.02 and 3.16 Å", "S1": "1 B at 1.84 Å, 2 Li at 2.43 Å and 2 Eu at 2.95 and 3.02 Å", "S2": "1 B at 1.83 Å, 2 Li at 2.57 and 2.97 Å and 3 Eu (1 at 3.01, 1 at 3.04 and 1 at 3.20 Å)"}, "shortest_distances_of_other_pairs_Å": {"Li–B": 2.79, "Li–Eu": 3.49}, "lowest_mixture_of_other_formulas": [{"formula": "Li5B7S13", "space_group": "Cc", "share_of_atoms": 0.471, "formation_energy_eV_per_atom": -0.849, "structure_is_from": "the Materials Project"}, {"formula": "LiEu4S5", "space_group": "I4/m", "share_of_atoms": 0.417, "formation_energy_eV_per_atom": -2.265, "structure_is_by_analogy": true}, {"formula": "Li4B9S9", "space_group": "P-1", "share_of_atoms": 0.07, "formation_energy_eV_per_atom": -0.775, "structure_is_by_analogy": true}, {"formula": "Li3BS3", "space_group": "Pnma", "share_of_atoms": 0.042, "formation_energy_eV_per_atom": -1.179, "structure_is_from": "the Materials Project"}], "energy_above_that_mixture_meV_per_atom": 13}, "notes_on_the_results": {"notes": ["Through its 6 S, Li shares faces with 2 Eu, edges with 4 Eu and 2 B, and corners with 6 Li (Li–S–Li 132 to 137°), 2 Eu and 2 B. Through its 8 S, Eu shares faces with 2 Li, edges with 4 Li, 4 Eu and 2 B, and corners with 2 Li, 6 Eu and 4 B. Through its 3 S, B shares edges with 2 Li and 2 Eu, and corners with 2 Li and 4 Eu.", "The formation energy is relative to bcc Li, distorted bcc Eu (antiferromagnetic in r²SCAN), α-rhombohedral B and orthorhombic S₈.", "Learned potentials relaxed some other structures of this formula and put them higher, and DFT didn't calculate them, so one may still be lower. The nearest is in space group P2_1/c, and is estimated to lie about 40 meV per atom higher.", "The relaxed crystal is itself among the listed phases, one built by analogy with a form of LiSrBS₃.", "The band gap is direct, at Γ. Both edges of the gap belong to the majority spin. The valence bands are as high at the zone-boundary point k = (0.5, 0, 0), to within 0.01 eV. r²SCAN puts europium's filled 4f states too high, so the real gap may be much wider than r²SCAN's. Here k is in the reciprocal axes of the conventional cell."]}, "run_times": {"relaxation_and_ground_state": ["The learned potential PET-OMat, first guess at the structure, which DFT may not use (24 atoms): 9 s on 4 vCPUs (AMD EPYC).", "r²SCAN single point, 7 runs (24 atoms, spin-polarised): from 25 s to 45 s (both of those: 36 k-points, light settings) on 4 vCPUs (Intel Xeon), summing to 4.2 min.", "r²SCAN single point, 16 runs (spin-polarised): from 8 s (48 atoms, 18 k-points, light settings) to 68 s (48 atoms, 48 k-points) on 16 vCPUs, summing to 6.5 min.", "r²SCAN relaxation (24 atoms, 48 k-points, spin-polarised, 6 steps): 33 s on 16 vCPUs (Intel Xeon).", "r²SCAN single point with band energies, 2 runs (24 atoms, 96 k-points, spin-polarised): 31 s (bands at 12 k-points) and 93 s (bands at 76 k-points) on 16 vCPUs (Intel Xeon).", "Together these used 2.7 vCPU-hours."]}}